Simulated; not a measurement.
{"formula": "W3Ni3C", "space_group": "Fd-3m", "property": "plasma frequency and Fermi velocity", "method": {"name": "r²SCAN", "program": "The DFT code and BoltzTraP2 26.3.1", "known_error": "In our tests on 28 metals, its plasma frequencies missed the measured ones by 13% in the median and were mostly too high, most of all in the magnets Fe and FeSn, at 1.7 and 2.6 times the measured."}, "notes": ["BoltzTraP2 interpolated the bands from 413 irreducible k-points. The sums over the Fermi surface are at 300 K, without spin–orbit coupling. The plasma frequency is Drude's, unscreened. All electrons are taken to have one mean free path λ, which isn't calculated. Correlations that make electrons heavier are left out."], "structure": {"origin_choice": 2, "cell": {"a": 11.009}, "sites": [["W", "48f", 0.4156, 0.125, 0.125], ["Ni", "16c", 0, 0, 0], ["Ni", "32e", 0.2094, 0.2094, 0.2094], ["C", "16d", 0.5, 0.5, 0.5]], "relaxed_in": "r²SCAN", "starting_structure": "a calculated one from the Open Quantum Materials Database"}, "values": {"plasma_frequency_eV": 1.95, "rms_fermi_velocity_1e5_m_per_s": 1.46, "resistivity_times_mean_free_path_1e-16_ohm_m2": 20.6}, "ground_state": {"method": "r²SCAN", "program": "dft", "energy_above_hull_meV_per_atom": 75, "magnetic_order": "none"}, "notes_on_the_results": {"notes": ["On their own k-mesh, these sums have 0.81 states per eV and atom at the Fermi level."]}, "run_times": {"this_property": ["r²SCAN single point with band energies, 9 runs (28 atoms, 5×5×5 k-mesh): from 11 s (bands at 16 k-points) to 1.7 min (bands at 320 k-points) on 16 vCPUs (AMD EPYC), summing to 9.0 min.", "BoltzTraP2, band interpolation and Boltzmann transport, 5 runs (28 atoms): from 6 s (14 bands, 16 irreducible k-points) to 18 s (16 bands, 413 irreducible k-points) on 4 vCPUs (AMD EPYC), summing to 48 s.", "Together these used 2.5 vCPU-hours."]}}